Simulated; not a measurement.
{"step": "BH3* → BH2* + H*", "face": "Ni(111)", "about": "Part of a network of reactions for the thermal atomic layer deposition of Ni on itself. The slab was cut from the crystal at rev-vdW-DF2's lattice (a = 3.497 Å), and is 6.1 Å thick, with its lowest 50% of atoms held. It's a magnet in rev-vdW-DF2, with up to 0.7 μB on an atom, and the learned potentials that proposed its structures take no spin. In rev-vdW-DF2's tests of this slab with Cl, CO and an adatom, a finer k-mesh than the energies' moved an energy of adsorption by up to 0.01 eV (0.8%), a wider cell (where the site was the same) by 0.007 eV (0.4%), and more held layers by 0.01 eV (0.6%), where the percentages are of those energies' mean size. r²SCAN+rVV10 makes the clean slab a stronger magnet than rev-vdW-DF2 does (0.81 μB an atom against 0.65), and can stand apart on it: counted from CH₄ and H₂, it puts a C atom 0.48 eV higher, against at most 0.13 on the pure metals without spin.", "method": "Plane-wave PAW DFT in our DFT code. rev-vdW-DF2 made the structures and vibrations, from starts that learned potentials proposed, and r²SCAN+rVV10, optB88-vdW and RPBE are single points on those structures. optB88-vdW is close kin to rev-vdW-DF2, so their agreement shows little, and RPBE has no dispersion, so it binds large fragments too weakly. A star marks what is adsorbed. Each fragment is alone in its cell on a clean face, where a film that grows is crowded and rough. Energies are electronic, with no zero-point energy unless they say so. The slab is Ni64, with its lowest 32 atoms held, in a cell of 0.85 nm² by 22.5 Å, with a dipole correction. Its k-mesh is 2×2 shifted for structures and 3×3 shifted for energies, which are extrapolated from a Gaussian smearing of 0.2 eV. Each energy had a search for lower electronic states. rev-vdW-DF2's also tested for a magnet, and the other methods have spin only where it found one. Wavenumbers are with the slab held still, so by the reduced mass the stretch of a bond to one of its atoms is too low, by up to about half where that atom is much the lighter. Reactants and products are each at their lowest found, and apart, from runs that aren't among those timed here. Free molecules and solids were relaxed in rev-vdW-DF2 too, in cells and meshes of their own, and each method has one cutoff for them and the slab. Atoms count as bonded within 1.22 times the sum of their covalent radii plus 0.1 Å, and hollows of different stacking aren't told apart.", "search": "The learned potential PET-MAD began 18 scans and 40 guesses with the bonds half made, and refined the lowest, which it also tried at 24 other places. Another learned potential climbed from 32 copies of the lowest tops. DFT tried 4 of the lowest paths, and a lower one may exist. Moves between sites and conformers are taken to be faster than the step. One calculator jumped between all these structures, which is the likely cause of any warning on its trajectory's energy.", "known_errors": ["Against 15 barriers of small molecules on Ru, Rh, Ir and NiAl, derived from measurements (three are those of functionals that match molecular beams, one of them RPBE), the mean absolute error was 0.41 eV (46% of the mean size) in rev-vdW-DF2, 0.50 (55%) in r²SCAN+rVV10, 0.35 (39%) in optB88-vdW and 0.16 (18%) in RPBE. On average rev-vdW-DF2 put the 7 from the gas 0.56 eV (77%) too low, the 5 splittings on the surface 0.29 eV (31%) too low and the 3 recombinations 0.28 eV (22%) too high. In rev-vdW-DF2, 29 differences between them of over 0.2 eV (0.87 on average) were 58% off, and 86% had the right sign. So rev-vdW-DF2 missed our pass mark (0.2 eV and 25%, with differences under 50% off and 85% right in sign). RPBE met it. Trends between faces are barely tested. No measured case had a halogen, a precursor or a large ligand, or was on Mo or a silicide.", "A random 162 steps were searched again on PET-MAD alone, about three times as hard and from another seed. In rev-vdW-DF2 its top was over 0.1 eV lower (about 14% of a typical barrier) in 24, and that much higher in 11. Only 10 of the lower ones were converged saddles that lead to the products, and those were at most 0.5 eV lower.", "As a test of the program alone, VASP made r²SCAN+rVV10 single points on the same structures for 1099 steps of smaller fragments without spin. Its barriers differed from our DFT code's by a mean 0.004 eV (0.6% of their mean size), and by at most 0.03."], "outcome": "The top is a saddle that was converged on DFT's forces, with a negative curvature along its mode. DFT relaxations from its two sides gave the structures before and after it. Those could stop at 0.05 eV/Å, so either may be a shelf and no true minimum.", "top_above_the_reactants_eV": {"rev-vdW-DF2": 0.24, "r²SCAN+rVV10": 0.36, "optB88-vdW": 0.26, "RPBE": 0.2, "range": "0.16 eV, 60% of their mean size (0.12 eV without RPBE)"}, "top_above_the_free_molecule_eV": {"rev-vdW-DF2": -2.05, "r²SCAN+rVV10": -2.2, "optB88-vdW": -1.85, "RPBE": -1.45, "range": "0.75 eV, 40% of their mean size (0.35 eV without RPBE)", "signs": "agree"}, "reaction_energy_eV": {"rev-vdW-DF2": -0.07, "r²SCAN+rVV10": 0.09, "optB88-vdW": -0.06, "RPBE": -0.08, "range": "0.17 eV, of values near zero (0.16 eV without RPBE)", "signs": "differ"}, "rates": {"about": "By transition-state theory, at kT/h over the highest in free energy of the top and the two sides, with no tunnelling, diffusion or count of equivalent paths. Where two fragments meet, a constant is per site, and is to be multiplied by both coverages. The adsorbate's atoms vibrate harmonically on a rigid slab, with imaginary modes and those under 50 cm⁻¹ raised to that, which understates the entropy of what is loosely bound.", "°C": [200, 300, 400], "forward": {"rev-vdW-DF2_zero_point_change_to_the_top_eV": -0.08, "rev-vdW-DF2_prefactor_over_the_top_at_300_°C_per_s": "1.9e+13", "log10_rate_constant_per_s": {"rev-vdW-DF2": [11.6, 11.9, 12.2], "r²SCAN+rVV10": [10.3, 10.9, 11.3], "optB88-vdW": [11.3, 11.7, 12.0], "RPBE": [11.9, 12.2, 12.5], "range": [1.6, 1.3, 1.2], "range_without_RPBE": [1.3, 1.0, 0.9]}}, "backward": {"rev-vdW-DF2_zero_point_change_to_the_top_eV": -0.03, "rev-vdW-DF2_prefactor_over_the_top_at_300_°C_per_s": "9.8e+12", "log10_rate_constant_per_s": {"rev-vdW-DF2": [9.9, 10.5, 10.9], "r²SCAN+rVV10": [10.4, 10.9, 11.2], "optB88-vdW": [9.8, 10.4, 10.8], "RPBE": [10.2, 10.7, 11.1], "range": [0.6, 0.5, 0.4], "range_without_RPBE": [0.6, 0.5, 0.4]}}, "from_the_gas": {"about": "Of an ideal gas that is trapped at every collision, and then either leaves or takes this step, on 15 sites a nm².", "collisions_per_site_and_s_at_10_Pa": [22000.0, 20000.0, 18000.0], "log10_chance_per_collision": {"rev-vdW-DF2": [0.0, 0.0, 0.0], "r²SCAN+rVV10": [0.0, 0.0, 0.0], "optB88-vdW": [0.0, 0.0, 0.0], "RPBE": [0.0, 0.0, 0.0], "range": [0.0, 0.0, 0.0], "range_without_RPBE": [0.0, 0.0, 0.0]}}}, "in_rev-vdW-DF2": {"apart": {"BH3*": "B to 3 Ni; H to 1 Ni (×3)", "BH2*": "B to 3 Ni; H to 1 Ni", "H*": "H to 3 Ni"}, "along_the_path": {"before": {"eV_against_the_top_on_the_structures_mesh": -0.23, "parting_B1–H3_Å": 1.28, "bonded": "B to 3 Ni; H to 1 Ni (×3)"}, "top": {"eV_against_the_top_on_the_structures_mesh": 0.0, "parting_B1–H3_Å": 1.63, "bonded": "B to 3 Ni; H to 1 Ni (×2)"}, "after": {"eV_against_the_top_on_the_structures_mesh": -0.29, "parting_B1–H3_Å": 2.63, "bonded": "B to 3 Ni; H to 3 Ni; H to 1 Ni"}}, "at_the_top": {"bonds_to_the_slab_Å": {"B1–Ni(s)": [1.99, 1.99, 2.12], "H3–Ni(s)": [1.57], "H4–Ni(s)": [1.59]}, "own_bonds_Å": {"B1–H2": 1.2, "B1–H4": 1.35}, "bader_charge_e": -0.22, "bader_charges_e": {"B1": 0.88, "H2": -0.53, "H3": -0.19, "H4": -0.38}, "work_function_eV": {"clean": 5.33, "with_it": 5.28}, "d_band_centre_of_the_bonded_atoms_when_clean_eV": -1.46, "moment_of_the_cell_μB": {"clean": 41.45, "with_it": 40.49}, "largest_move_of_a_slab_atom_Å": 0.09, "wavenumbers_cm-1": "522i 218 321 356 509 573 663 749 1353 1553 1711 2525", "structure_Å": "B1 0.00 0.00 1.47; H2 -0.47 -0.09 2.57; H3 0.81 -1.40 1.27; H4 1.05 0.83 1.65; Ni(s) -0.16 -1.38 0.04; Ni(s) -1.39 0.77 0.05; Ni(s) 1.11 0.85 0.05"}}, "notes": ["No barrier was sought between the gas and its adsorbed state."], "run_times": ["a search for a fragment's poses with the learned potential PET-MAD (68 atoms): 114 s on 16 vCPUs (AMD EPYC).", "a search for a step's saddles with the learned potential PET-MAD (68 atoms): 577 s on 16 vCPUs (Intel Xeon).", "rev-vdW-DF2 search for a saddle and its ends in our DFT code, with the learned potential PET-MAD choosing the steps, 2 runs (68 atoms): 536 to 1,736 s each on 16 vCPUs (AMD EPYC).", "rev-vdW-DF2 relaxation of a slab in our DFT code (64 atoms): 78 s on 16 vCPUs (AMD EPYC).", "rev-vdW-DF2 single point on a slab in our DFT code, with a search for lower electronic states, 3 runs (64 to 68 atoms): 145 to 428 s each on 16 vCPUs (AMD EPYC, Intel Xeon).", "r²SCAN+rVV10 single point on a slab in our DFT code, with a search for lower electronic states, 2 runs (64 to 68 atoms): 466 to 550 s each on 16 vCPUs (AMD EPYC, Intel Xeon).", "optB88-vdW single point on a slab in our DFT code, with a search for lower electronic states, 2 runs (64 to 68 atoms): 158 to 170 s each on 16 vCPUs (AMD EPYC).", "RPBE single point on a slab in our DFT code, with a search for lower electronic states, 2 runs (64 to 68 atoms): 198 to 316 s each on 16 vCPUs (AMD EPYC, Intel Xeon).", "searches for saddles and their ends with a learned potential, and not DFT (68 atoms): 18 s on one shared H100.", "rev-vdW-DF2 force constants of an adsorbate by finite differences in our DFT code (68 atoms): 722 s on 16 vCPUs (Intel Xeon)."]}